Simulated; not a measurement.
{"reaction": "[Fe(C₃H₄N₂)(H₂O)₅]³⁺ + e⁻ ⇌ [Fe(C₃H₄N₂)(H₂O)₅]²⁺", "what": "Reduction of Fe(III) with 1 × imidazole, at a net charge of +3, to Fe(II), with no proton", "ligand": {"name": "imidazole", "as_a_neutral_molecule": "C₃H₄N₂", "SMILES_without_its_movable_protons,_and_with_its_donors_numbered": "c1c[n-:1]c[n:2]1"}, "about": "An equilibrium in water at 25 °C and infinite dilution, of the sort that decides what wet etches, cleans and polishes dissolve and keep in solution. A complex here has one central atom, and is given in its lowest form found, with whatever number of bound waters that has. Ions and ligands are crossed to fill series, so many of these species would really precipitate, polymerise or react further, or form too slowly to be seen, and none of that is considered.", "series": ["Reduction of M(III) with 1 × imidazole, at a net charge of +3, to M(II), with no proton", "Reduction of Fe(III) with 1 × L, at a net charge of +3, to Fe(II), with no proton", "Reduction of Fe(III) with n × imidazole, at a net charge of +3, to Fe(II), with no proton", "Reduction of Fe(III) with 1 × imidazole, at a net charge of q, to Fe(II), with no proton"], "method": {"solvent": "There are two models of the water, both inside a continuum. The fuller one gives each solute 12 explicit outer waters, beyond any that are bound to its centre. The other has no outer waters. The continuum has no hydrogen bonds, and hydrates small or highly charged ions too weakly, so without outer waters a reaction that neutralises charge is often too favourable by many powers of ten.", "structures": "The learned potential OrbMol-v2, with a cheap continuum and corrections from DFT, searched the number of bound waters, the donors, the protons' places, the shape and the conformation. The lowest forms were then relaxed in B3LYP-D4 by PySCF, in C-PCM water with SMD's radii, with def2-SVP on H to F, def2-TZVP on heavier atoms (less the main groups' f functions), and diffuse functions on N, chalcogens and halogens. They were ranked by their free energy in ωB97M-V, the main method, less 8 kJ/mol for each bound water, which is our estimate of its gain from outer waters. The lowest was given outer waters, as were any close second and any likely form with one or two more bound waters, which may last only among outer ones. The lowest of those was then taken, by that method and the potential's vibrations, or by DFT's own where those were in doubt. It's used in every method. The model with no outer waters uses the form from which that cluster was begun, which needn't be its own lowest. Except under its clusters, a species is described below as it is with no outer waters.", "outer_waters": "The learned potential searched about 250 arrangements of the outer waters on that form, and B3LYP-D4 relaxed the whole of the likeliest cluster in which the solute keeps its protons and ligands. Its vibrations are from one-sided differences of DFT's forces, less the potential's estimate of their anharmonic error. A solute X has the chemical potential of X(H₂O)₁₂, less that of (H₂O)₁₂ at a twelfth of the liquid's concentration. One minimum so stands for the liquid's many arrangements. Bound waters may come off as it relaxes, which leaves more than 12 outer ones, and those further ones are subtracted at water's own chemical potential. The solute's conformation isn't searched again among the waters, so it may keep an inner hydrogen bond that they would really open. A free ligand, or an ion with only water's ligands, usually has the mean of two or three independent searches. Any CCSD(T) value with outer waters is ωB97M-V's, plus what CCSD(T) changes in the reaction without them, in which each proton is for this counted as H₃O⁺ less H₂O. There is none if a species has another form among the waters.", "free_energies": "All methods share the terms for nuclear motion: a rigid rotor with B3LYP-D4's unscaled harmonic vibrations, from differences of its forces, with Grimme's free-rotor entropy for modes under about 100 cm⁻¹. Small imaginary wavenumbers, which waters' nearly free turns often give, count as real. The terms include the spin's multiplicity and the symmetry number, which for a complex and its clusters is that of its donors on the nearest ideal polyhedron, halved if it's chiral and its ligand isn't. A linear complex has the whole molecule's, if that is larger. Other forms, conformers and orbital degeneracy aren't counted. Solutes are at 1 mol/L, and water is the pure liquid.", "stand_ins": "So it searched again, with a closed-shell element standing in for the centre, for the forms of [Fe(C₃H₄N₂)(H₂O)₅]³⁺. DFT relaxed both results with the real element, and the second was taken if it was clearly lower or a new form.", "energies": "Final energies are single points by PySCF, in the def2-TZVPD basis with density fitting, in SMD's continuum of water at 25 °C, with SMD18's radii for Br and I and at least 2 Å for each metal. Elements past Kr have def2's scalar-relativistic core potentials, and there is no other relativity, no spin–orbit coupling and no counterpoise correction. The second continuum is C-PCM, with 1.2 times the van der Waals radii (1.32 Å for H, and at least 2.4 Å for metals) and no surface tensions. The values in a vacuum are on the same structures. There most ions with two or more negative charges don't bind their last electrons, which only the basis holds in. Open shells are unrestricted. Several fillings of the centre's open shell were tried where its levels lie close.", "water": "With outer waters, a water molecule's chemical potential is the step from (H₂O)₁₂ to (H₂O)₁₃, by the means of about 16 searches of each. Without them, it's that of one molecule in the continuum, at 55.34 mol/L.", "protons": "With outer waters, the proton's chemical potential is calculated, as the step from (H₂O)₁₂ to H⁺(H₂O)₁₂. Without them it isn't calculated: its hydration free energy is −1112.5 kJ/mol, which Tissandier and colleagues derived from measurements (as given by Kelly, Cramer and Truhlar, J. Phys. Chem. B 111, 408).", "electrons": "The electron is at the standard hydrogen electrode, with H₂ gas at 1 bar calculated in the same method.", "properties": "Charges, spins and Wiberg's bond orders are of ωB97M-V's orbitals in SMD, in intrinsic atomic orbitals that are built on the free atoms' Hartree–Fock orbitals. The frontier levels are that calculation's too, where the lowest empty one is often a diffuse state, and the dipole is about the centre of mass.", "tests": "Of 464 species that were searched again with twice the starts, 13 came out over 14 kJ/mol lower with outer waters, which is 2.5 powers of ten in a constant, and 13 as much higher. The largest fall was 25 kJ/mol. Of 925 searches of outer waters on ions that had several, 1 ended over 25 kJ/mol above their middle one, or the lower of two. Such a stray is left out, but wouldn't be noticed in a complex with a ligand, which nearly always has only one. In 189 reactions with no outer waters, ωB97M-V/def2-QZVPPD was 2.9 kJ/mol from the main method on average (4.2% of their free energies' mean size). In 189 reactions with no outer waters, ωB97M-V by Psi4 was 0.9 kJ/mol from the main method on average (1.3% of their free energies' mean size).", "runs": "The runs below include those on rival forms, whose warnings needn't apply to the forms that are used."}, "results": [{"model": "with 12 outer waters", "equation": "[Fe(C₃H₄N₂)(H₂O)₅]³⁺ + e⁻ ⇌ [Fe(C₃H₄N₂)(H₂O)₅]²⁺", "known_error": "Against 76 potentials that were measured, or follow from measured constants, ωB97M-V's values with 12 outer waters were 0.20 V off on average (34% of their mean size), with a mean error of +0.12. The other methods' average misses were: PBE0-D3(BJ) 0.19, r²SCAN-D4 0.31, CCSD(T) 0.08 (on 12). Between like-charged cases that differ only in the ion or the ligand, the 104 changes were off by 35% of their measured mean size, and 96% of the 83 of 0.2 V or more had the right sign. Within one oxidation state, the 46 changes were off by 14% of their measured mean size, and 100% of the 35 of 0.2 V or more had the right sign. The check of ωB97M-V, whose marks were 0.3 V, 50% and 85%, was passed. For the 11 with this case's charges, the mean error was +0.10, with a standard deviation of 0.11. For the 5 with this ion, the mean error was +0.23, with a standard deviation of 0.18. For the 2 with this ligand, the mean error was −0.08.", "scatter": "Independent searches of one solute's outer waters scatter by about 6 kJ/mol, which here is a standard deviation of about 0.08 in the value.", "standard potential against the hydrogen electrode, in V": {"ωB97M-V": 1.1, "PBE0-D3(BJ)": 0.92, "r²SCAN-D4": 0.45}, "agreement": "The 3 methods agree in sign, and span 0.65, or 59% of ωB97M-V's value. They share the structures and the model of the water, whose errors aren't in that spread."}, {"model": "with no outer waters", "equation": "[Fe(C₃H₄N₂)(H₂O)₅]³⁺ + e⁻ ⇌ [Fe(C₃H₄N₂)(H₂O)₅]²⁺", "known_error": "Against 76 potentials that were measured, or follow from measured constants, ωB97M-V's values with no outer waters were 0.47 V off on average (83% of their mean size), with a mean error of +0.43. The other methods' average misses were: PBE0-D3(BJ) 0.36, r²SCAN-D4 0.27, LC-ωPBE-D3(BJ) 0.44, CCSD(T) 0.29 (on 12). Between like-charged cases that differ only in the ion or the ligand, the 104 changes were off by 29% of their measured mean size, and 99% of the 83 of 0.2 V or more had the right sign. Within one oxidation state, the 46 changes were off by 18% of their measured mean size, and 100% of the 35 of 0.2 V or more had the right sign. The check of ωB97M-V, whose marks were 0.3 V, 50% and 85%, was missed. For the 11 with this case's charges, the mean error was +0.71, with a standard deviation of 0.29. For the 5 with this ion, the mean error was +0.36, with a standard deviation of 0.45. For the 2 with this ligand, the mean error was +0.56.", "standard potential against the hydrogen electrode, in V": {"ωB97M-V": 1.8, "PBE0-D3(BJ)": 1.49, "r²SCAN-D4": 1.01, "LC-ωPBE-D3(BJ)": 1.76}, "agreement": "The 4 methods agree in sign, and span 0.79, or 44% of ωB97M-V's value. They share the structures and the model of the water, whose errors aren't in that spread.", "in_another_continuum": {"ωB97M-V in C-PCM": 2.26}}], "free_energy's_parts_kJ_per_mol, with H₂ as the reductant": {"ωB97M-V energy in a vacuum": 31.4, "ωB97M-V SMD solvation": 942.2, "the protons' cited hydration": -1112.5, "B3LYP-D4 nuclear motion, with spin and symmetry": -34.4, "total with no outer waters": -173.3, "ωB97M-V change to the model with outer waters": 66.8, "total with 12 outer waters": -106.5}, "species": [{"species": "[Fe(C₃H₄N₂)(H₂O)₅]³⁺", "spin": "sextet", "spins_tried": ["sextet"], "ωB97M-V_⟨S²⟩": 8.754, "coordination_number": 6, "shape": "octahedral", "opposite_each_other": ["H₂O and H₂O", "H₂O and H₂O", "H₂O and ring N of C₃H₄N₂"], "bonds_to_the_centre": [{"donor": "ring N of C₃H₄N₂", "B3LYP-D4_lengths_Å": [2.022], "ωB97M-V_bond_orders": [0.36]}, {"donor": "H₂O", "B3LYP-D4_lengths_Å": [2.051, 2.051, 2.051, 2.052, 2.088], "ωB97M-V_bond_orders": [0.25, 0.26, 0.25, 0.25, 0.22]}], "ωB97M-V_charges_e": {"Fe": 1.99, "C₃H₄N₂": 0.25, "H₂O, on average": 0.15}, "ωB97M-V_spin_on_the_centre": 4.4, "the_ligands'_movable_protons_are_on": {"ring N": 1}, "most_positive_proton": {"on": "O", "ωB97M-V_charge_e": 0.457, "B3LYP-D4_bond_length_Å": 0.974}, "ωB97M-V_levels_eV": {"highest filled": -9.725, "lowest empty": -2.534}, "ωB97M-V_dipole_D": 10.14, "ωB97M-V_SMD_solvation_energy_kJ_per_mol": -1771.1, "B3LYP-D4_zero_point_energy_kJ_per_mol": 518.4, "symmetry_number": 4, "searched": {"relaxations by the learned potential": 704, "constitutions ranked by DFT": 27, "forms that DFT began to relax": 15}, "B3LYP-D4_harmonic_wavenumbers_cm⁻¹": "32 57 87 106 115 126 132 153 156 158 166 174 178 190 199 207 214 256 297 319 322 340 353 386 392 424 427 435 620 649 651 658 662 668 670 703 770 884 906 924 962 1070 1099 1133 1201 1272 1340 1458 1524 1566 1571 1573 1575 1578 1585 3284 3297 3302 3580 3709 3710 3711 3715 3725 3789 3791 3792 3793 3804", "B3LYP-D4_atoms_Å": "Fe 0.000 0.000 0.000; C -2.945 -1.866 2.353; C -1.675 -1.402 2.150; N -1.612 -0.847 0.880; C -2.828 -0.975 0.329; N -3.644 -1.583 1.195; H -3.407 -2.364 3.201; H -0.812 -1.423 2.808; H -3.118 -0.641 -0.664; O -0.513 1.865 0.685; O -1.005 0.346 -1.754; O 1.211 -0.282 1.631; O 0.645 -1.800 -0.745; O 1.648 0.873 -0.939; H -1.226 1.263 -1.994; H 1.493 1.509 -1.658; H 1.575 -1.881 -1.021; H -1.030 1.955 1.505; H 1.502 0.494 2.142; H -4.625 -1.802 1.020; H 2.365 1.234 -0.389; H 0.174 2.554 0.700; H -0.689 -0.097 -2.561; H 1.979 -0.875 1.541; H 0.409 -2.624 -0.283", "its_clusters_with_outer_waters": [{"hydrogen_bonds_given_to_the_outer_waters": 10, "hydrogen_bonds_taken_from_them": 1, "ωB97M-V_charge_on_them_e": 0.86, "B3LYP-D4_bonds_to_the_centre_Å": {"ring N of C₃H₄N₂": [2.081], "H₂O": [2.026, 2.032, 2.043, 2.061, 2.065]}, "ωB97M-V_chemical_potential_less_that_with_no_outer_waters_kJ_per_mol": -85.6}], "the_first_cluster's_B3LYP-D4_atoms_Å": "Fe 0.000 0.000 0.000; C -3.030 -2.450 1.739; C -1.892 -1.691 1.809; N -1.609 -1.204 0.544; C -2.558 -1.660 -0.273; N -3.428 -2.412 0.420; H -3.583 -3.000 2.495; H -1.266 -1.458 2.664; H -2.633 -1.463 -1.338; O -1.168 1.656 0.143; O -0.494 -0.193 -1.955; O 0.517 0.216 1.988; O 1.241 -1.645 -0.052; O 1.579 1.178 -0.542; H -0.281 0.524 -2.608; H 2.043 1.015 -1.409; H 1.721 -1.789 -0.933; H -1.921 1.625 0.816; H 0.622 1.141 2.311; H -4.245 -2.875 0.025; H 2.266 1.399 0.145; H -0.718 2.535 0.238; H -0.396 -1.072 -2.431; H 1.376 -0.244 2.207; H 0.849 -2.518 0.219; O -3.074 1.591 1.935; H -2.568 1.797 2.763; H -3.389 0.681 2.050; O 0.055 4.050 0.504; H -0.535 4.819 0.554; H 0.729 4.283 -0.156; O 2.622 0.718 -2.953; H 3.414 1.189 -3.254; H 1.863 1.091 -3.458; O 0.182 1.625 -3.830; H -0.187 1.439 -4.709; H -0.014 2.561 -3.661; O -0.203 -2.495 -3.213; H -0.613 -3.247 -2.704; H -0.559 -2.544 -4.113; O 3.270 1.771 1.438; H 3.989 2.403 1.287; H 2.608 2.236 1.999; O -1.205 -4.488 -1.716; H -0.770 -4.358 -0.842; H -2.153 -4.380 -1.544; O 0.993 2.827 2.753; H 1.330 3.398 3.459; H 0.692 3.419 2.022; O 2.928 -0.917 2.167; H 3.316 -0.052 1.914; H 2.684 -1.334 1.319; O -1.505 2.189 4.068; H -0.656 2.458 3.660; H -1.789 2.954 4.592; O 0.164 -4.011 0.652; H 0.799 -4.705 0.893; H -0.429 -3.929 1.418; O 2.385 -1.994 -2.375; H 1.562 -2.260 -2.843; H 2.548 -1.070 -2.671"}, {"species": "[Fe(C₃H₄N₂)(H₂O)₅]²⁺", "spin": "quintet", "spins_tried": ["quintet"], "ωB97M-V_⟨S²⟩": 6.006, "coordination_number": 6, "shape": "octahedral", "opposite_each_other": ["H₂O and H₂O", "H₂O and H₂O", "H₂O and ring N of C₃H₄N₂"], "bonds_to_the_centre": [{"donor": "ring N of C₃H₄N₂", "B3LYP-D4_lengths_Å": [2.109], "ωB97M-V_bond_orders": [0.24]}, {"donor": "H₂O", "B3LYP-D4_lengths_Å": [2.166, 2.172, 2.185, 2.188, 2.19], "ωB97M-V_bond_orders": [0.15, 0.15, 0.15, 0.15, 0.15]}], "ωB97M-V_charges_e": {"Fe": 1.43, "C₃H₄N₂": 0.14, "H₂O, on average": 0.09}, "ωB97M-V_spin_on_the_centre": 3.79, "the_ligands'_movable_protons_are_on": {"ring N": 1}, "most_positive_proton": {"on": "O", "ωB97M-V_charge_e": 0.434, "B3LYP-D4_bond_length_Å": 0.971}, "ωB97M-V_levels_eV": {"highest filled": -8.844, "lowest empty": 0.375}, "ωB97M-V_dipole_D": 7.6, "ωB97M-V_SMD_solvation_energy_kJ_per_mol": -828.9, "B3LYP-D4_zero_point_energy_kJ_per_mol": 509.0, "symmetry_number": 4, "searched": {"relaxations by the learned potential": 528, "constitutions ranked by DFT": 24, "forms that DFT began to relax": 11}, "other_forms": [{"form": "[Fe(C₃H₄N₂)(H₂O)₄]²⁺", "spin": "quintet", "shape": "trigonal bipyramidal", "donors": {"ring N of C₃H₄N₂": 1, "H₂O": 4}, "the_ligands'_movable_protons_are_on": {"ring N": 1}, "free_energy_above_it_with_no_outer_waters_kJ_per_mol": {"ωB97M-V": 10.6, "PBE0-D3(BJ)": 6.8, "r²SCAN-D4": 9.7, "LC-ωPBE-D3(BJ)": 5.0}}, {"form": "[Fe(C₃H₄N₂)(H₂O)₆]²⁺", "spin": "quintet", "shape": "pentagonal bipyramidal", "donors": {"ring N of C₃H₄N₂": 1, "H₂O": 6}, "the_ligands'_movable_protons_are_on": {"ring N": 1}, "free_energy_above_it_with_no_outer_waters_kJ_per_mol": {"ωB97M-V": 31.1, "PBE0-D3(BJ)": 34.8, "r²SCAN-D4": 28.6, "LC-ωPBE-D3(BJ)": 37.2}}], "B3LYP-D4_harmonic_wavenumbers_cm⁻¹": "8 44 51 66 81 89 100 102 106 112 127 135 137 147 157 169 179 198 237 266 285 290 308 330 334 352 373 396 479 509 514 516 531 618 656 690 764 864 894 932 959 1072 1098 1137 1196 1276 1369 1457 1533 1576 1576 1576 1581 1582 1588 3275 3286 3293 3596 3750 3754 3755 3756 3757 3825 3830 3830 3833 3834", "B3LYP-D4_atoms_Å": "Fe 0.000 0.000 0.000; C 2.876 2.428 -2.076; C 2.494 1.570 -1.076; N 1.146 1.289 -1.213; C 0.721 1.965 -2.276; N 1.739 2.661 -2.818; H 3.831 2.883 -2.320; H 3.090 1.141 -0.275; H -0.293 1.970 -2.668; O -1.204 -1.327 1.255; O 0.644 -1.762 -1.130; O 1.590 -0.339 1.431; O -1.757 0.177 -1.265; O -0.736 1.637 1.247; H -2.614 0.329 -0.835; H -1.996 -1.684 0.822; H 1.307 -2.327 -0.701; H -0.068 2.278 1.539; H 1.369 -0.298 2.375; H -1.917 -0.511 -1.930; H 2.140 -1.132 1.325; H -0.740 -2.099 1.618; H 1.673 3.259 -3.641; H -0.051 -2.369 -1.434; H -1.451 2.171 0.863", "its_clusters_with_outer_waters": [{"hydrogen_bonds_given_to_the_outer_waters": 10, "hydrogen_bonds_taken_from_them": 1, "ωB97M-V_charge_on_them_e": 0.61, "B3LYP-D4_bonds_to_the_centre_Å": {"ring N of C₃H₄N₂": [2.124], "H₂O": [2.14, 2.185, 2.198, 2.199, 2.207]}, "ωB97M-V_chemical_potential_less_that_with_no_outer_waters_kJ_per_mol": -25.9}], "the_first_cluster's_B3LYP-D4_atoms_Å": "Fe 0.000 0.000 0.000; C 3.335 1.339 -2.375; C 2.741 0.544 -1.427; N 1.413 0.906 -1.301; C 1.206 1.900 -2.156; N 2.345 2.188 -2.820; H 4.349 1.378 -2.764; H 3.176 -0.255 -0.832; H 0.266 2.423 -2.316; O -1.402 -0.881 1.356; O 0.457 -2.020 -0.738; O 1.469 -0.109 1.614; O -1.611 0.121 -1.504; O -0.664 1.969 0.719; H -2.480 0.407 -1.135; H -2.205 -1.211 0.899; H 0.736 -2.692 -0.070; H -0.094 2.374 1.407; H 1.002 0.099 2.450; H -1.783 -0.782 -1.846; H 1.992 -0.915 1.821; H -1.119 -1.644 1.921; H 2.449 2.911 -3.529; H -0.359 -2.390 -1.143; H -1.555 1.926 1.140; O -3.577 0.026 3.885; H -2.859 0.068 4.536; H -3.589 -0.913 3.581; O -3.145 1.845 1.922; H -3.284 1.183 2.651; H -3.525 2.677 2.240; O 1.114 -3.884 1.170; H 1.433 -4.765 0.923; H 1.829 -3.467 1.712; O 2.696 -2.339 2.714; H 2.182 -2.189 3.544; H 3.628 -2.397 2.970; O 0.696 3.024 2.923; H 1.666 3.059 2.945; H 0.403 3.895 3.232; O -0.873 -3.055 2.908; H -0.304 -2.709 3.633; H -0.257 -3.530 2.305; O -3.601 -2.595 2.970; H -2.662 -2.897 2.999; H -4.108 -3.244 3.481; O -0.258 0.559 3.776; H -0.005 1.494 3.610; H -0.971 0.361 3.144; O -4.053 0.691 -0.344; H -4.761 1.185 -0.782; H -3.825 1.195 0.478; O -3.774 -1.988 0.261; H -4.108 -1.075 0.117; H -3.932 -2.229 1.200; O -2.027 -2.627 -1.741; H -2.704 -2.560 -1.026; H -2.378 -3.240 -2.403; O 0.855 -1.787 4.668; H 0.517 -0.878 4.491; H 0.899 -1.882 5.631"}], "run_times": ["a search by a learned potential (OrbMol-v2, with a cheap continuum), with single points by B3LYP-D4 in C-PCM water in PySCF, 3 runs (3 to 28 atoms): 18 to 643 s each on 8 vCPUs (AMD EPYC).", "relaxation of the likeliest forms by B3LYP-D4 in C-PCM water, in PySCF, 5 runs (25 to 28 atoms): 179 to 2,178 s each on 16 vCPUs (AMD EPYC, Intel Xeon).", "a search by a learned potential (OrbMol-v2, with a cheap continuum), with single points and forces by B3LYP-D4 in C-PCM water in PySCF, 4 runs (28 atoms): 737 to 1,299 s each on 8 vCPUs (AMD EPYC, Intel Xeon).", "a search by a learned potential (OrbMol-v2, with a cheap continuum and a closed-shell stand-in for the centre), with single points and forces by B3LYP-D4 in C-PCM water in PySCF (25 atoms): 548 s on 8 vCPUs (AMD EPYC).", "relaxation of the likeliest forms by B3LYP-D4 in C-PCM water, in PySCF (3 atoms): 17 s on 4 vCPUs (AMD EPYC).", "vibrations by B3LYP-D4 in C-PCM water, in PySCF, 2 runs (2 to 3 atoms): 5 to 7 s each on 4 vCPUs (AMD EPYC).", "def2-TZVPD single points in PySCF, in four functionals in SMD water, and in ωB97M-V also in C-PCM and a vacuum, 11 runs (2 to 28 atoms): 5 to 2,312 s each on 4 vCPUs (AMD EPYC).", "vibrations by B3LYP-D4 in C-PCM water, in PySCF, 4 runs (22 to 28 atoms): 738 to 1,511 s each on 16 vCPUs (AMD EPYC, Intel Xeon).", "a search of outer waters by a learned potential (OrbMol-v2, with a cheap continuum), 2 runs (61 atoms): 913 to 1,605 s each on 32 vCPUs (AMD EPYC, Intel Xeon).", "relaxation with outer waters by B3LYP-D4 in C-PCM water, in PySCF, 2 runs (61 atoms): 1,398 to 2,452 s each on 32 vCPUs (AMD EPYC).", "vibrations with outer waters by B3LYP-D4 in C-PCM water, in PySCF, 10 runs (61 atoms): 1,717 to 2,426 s each on 32 vCPUs (AMD EPYC, Intel Xeon).", "def2-TZVPD single points in PySCF, in three functionals in SMD water, 2 runs (61 atoms): 1,322 to 1,442 s each on 32 vCPUs (AMD EPYC, Intel Xeon).", "relaxation by B3LYP-D4 in C-PCM water, in PySCF (2 atoms): 17 s on 4 vCPUs (AMD EPYC)."]}